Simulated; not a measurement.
{"formula": "VPd5Al", "space_group": "P4/mmm", "property": "magnetic ground state among collinear orders", "method": {"name": "r²SCAN", "program": "dft", "known_error": "On metals of V to Ni other than oxides and halides in our tests, it told rightly whether a magnet has a net moment or is an antiferromagnet in 82 of 96, made strong magnets' net moments 14% too large on average, and gave moments to 13 of 22 that have no magnetic order. Its competing phases and elements may have used any of our builds. Put on one zero, their energies agreed within 0.13 meV per atom in nine of ten, but about one magnetic run in fifty ended in another state."}, "notes": ["The moments are spins alone, and a site's is that within a sphere whose radius is about 0.4 of its atom's shortest bond.", "Plain r²SCAN's moments in the antiferromagnetic metals that we tested were about right where the measured ones are large, but 1 to 2 μB too high where those are about 2 μB or less. Plain r²SCAN also gives moments, small or large, to many metals that have no magnetic order."], "caution": "Some of these results are doubtful; see the notes after them.", "structure": {"cell": {"a": 3.941, "c": 6.828}, "sites": [["V", "1a", 0, 0, 0], ["Pd", "1c", 0.5, 0.5, 0], ["Pd", "4i", 0, 0.5, 0.277], ["Al", "1d", 0.5, 0.5, 0.5]], "relaxed_in": "r²SCAN", "starting_structure": "a calculated one from the Alexandria database"}, "values": {"magnetic_order": "antiferromagnetic", "kind_of_order_is_decided_in_this_method": true, "net_moment_μB_per_formula_unit": 0.0, "site_moments_μB": {"V": [1.66, -1.66]}, "list_of_orders": [{"order": "the ground state's order (spins opposed in all of the V–V pairs at 3.94 Å and none at 6.83 Å)", "energy_meV_per_magnetic_atom": -72}, {"order": "spins opposed in all of the V–V pairs at 3.94 Å and all at 6.83 Å", "energy_meV_per_magnetic_atom": -43}, {"order": "spins opposed in none of the V–V pairs at 3.94 Å and all at 6.83 Å", "energy_meV_per_magnetic_atom": -8.8}, {"order": "parallel spins", "energy_meV_per_magnetic_atom": 0}]}, "ground_state": {"method": "r²SCAN", "program": "dft", "energy_above_hull_meV_per_atom": 50}, "notes_on_the_results": {"notes": ["By their coarse meshes of k-points, the list's energies can be several meV off.", "Spins are opposed in all of the V–V pairs at 3.94 Å and in none at 5.57 Å. The spins form alternating (110) layers, 2.8 Å apart.", "This is the lowest state found from seven collinear starts. The list's distances and energies, per V, are from rougher runs with fewer k-points, on the structure relaxed from parallel spins. With the full k-points, and relaxed only where that promised a gain, this state lies 73 meV per V below parallel spins. Relaxing this order promised next to no gain, so its structure is the one to which the parallel start relaxed. The list leaves out further states, from +34 up."]}}